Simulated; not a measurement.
{"material": "amorphous Si₀.₈Hf₀.₂O₁.₂₂N₀.₅₂ on GaN", "family": "amorphous insulators on GaN and silicon carbide", "design": {"channel": "GaN", "host": "Si", "guest": "Hf", "share": 0.2, "nitrogen": 0.3}, "what": "one cell of amorphous Si₀.₈Hf₀.₂O₁.₂₂N₀.₅₂", "formula": "Hf8N22O51Si34", "method": "Quenched from the melt with the learned potential PET-MAD, which also gave the vibrations, and relaxed with its cell in r²SCAN (our DFT code). The gap with vibrations is from one snapshot, so its difference from the gap at rest is noisy. A gap is at Γ. It passes over one filled level for every 20 anions, and up to as many empty ones that are spread over fewer than ten atoms. The optical permittivity is from r²SCAN in VASP.", "check_against_measurements": {"summary": "Barriers for holes were compared with 18 photoemission values from three groups, mostly of simple oxides on GaN. A change of insulator within one group's values was 0.63 eV off, against 1.03 eV for predicting no change, but among the metal oxides alone it was hardly better than predicting no change. Barriers for electrons failed the same check (1.6 eV off, no better than no change), and oxynitrides, the interface's own dipole and the other properties are unchecked.", "properties": {"barrier for holes": {"bar": "missed, with an error in a change of 0.63 eV, where 0.5 was allowed and predicting no change gives 1.03", "least_change_taken_as_resolved": "0.65 eV"}}, "failed": {"barrier for electrons": "an error in a change of 1.63 eV, against a bar of 0.50 and 1.60 for predicting no change"}}, "known_limit": "Against 12 measured cases on GaN and SiC, ten of this method's conduction edges were within about 0.8 eV, as often high as low. MgO's was about 3 eV too low, and that of an oxide of Al and Ti 1.5 eV too high. So a change in the barrier for electrons between insulators was no better than predicting none.", "caveats": ["By our own rule, a cell is partly crystallised if its cations' strongest Bragg peak is over half a perfect crystal's. Glassy ones have 0.15 to 0.4 of it, and some lie between.", "The hybrid's gaps of these glasses can miss those of real films by about 2 eV either way. Silica's is 9.9 eV against a measured 8.9 (Afanas'ev and Stesmans, 2000), and MgO's barriers on GaN are 2.3 eV for holes and 0.1 for electrons, against a measured 1.2 and 2.8 (Supardan and colleagues, 2019)."], "quench_ps": 13.8, "partly_crystallised": false, "density_g_cm3": 3.642, "optical_permittivity_zz": 2.884, "gap_ev": {"r2scan": 4.007, "hse06": 4.987, "dielectric_dependent_pbe0": 6.633, "dielectric_dependent_pbe0_with_vibrations": 6.879}, "cations": {"Hf": {"anions_around": 6.25, "median_bond_angstrom": 2.129}, "Si": {"anions_around": 3.941, "median_bond_angstrom": 1.658}}, "largest_force_left_ev_angstrom": 0.041, "structure_from_learned_potential": {"lattice_angstrom": [[11.699, 0.0, 0.0], [0.0, 11.699, 0.0], [0.0, 0.0, 11.699]], "sites_fractional": [["Si", 0.5105, 0.5999, 0.1177], ["Si", 0.868, 0.9369, 0.3481], ["Si", 0.2472, 0.6134, 0.0958], ["Hf", 0.9221, 0.4309, 0.4557], ["Si", 0.7583, 0.0014, 0.9309], ["O", 0.704, 0.1034, 0.2212], ["O", 0.9858, 0.4362, 0.3034], ["N", 0.4378, 0.1338, 0.9505], ["Si", 0.068, 0.3256, 0.6152], ["O", 0.7317, 0.7005, 0.6738], ["O", 0.3923, 0.6233, 0.8094], ["N", 0.1569, 0.149, 0.3395], ["Si", 0.0011, 0.2097, 0.0864], ["O", 0.0418, 0.3419, 0.751], ["O", 0.5894, 0.9085, 0.2443], ["O", 0.8615, 0.2197, 0.0784], ["O", 0.4561, 0.7853, 0.3913], ["O", 0.2412, 0.3971, 0.9756], ["O", 0.1308, 0.6745, 0.369], ["Hf", 0.131, 0.6176, 0.5256], ["O", 0.1008, 0.9735, 0.8663], ["Si", 0.4758, 0.8286, 0.2583], ["Hf", 0.623, 0.5164, 0.374], ["Si", 0.4348, 0.1191, 0.4399], ["O", 0.8603, 0.9173, 0.2095], ["O", 0.4278, 0.5558, 0.3555], ["Si", 0.8813, 0.4757, 0.9404], ["N", 0.0493, 0.8556, 0.0655], ["O", 0.0222, 0.4703, 0.9553], ["Si", 0.0093, 0.8844, 0.9248], ["O", 0.1571, 0.6126, 0.7517], ["Si", 0.2633, 0.6649, 0.8318], ["Si", 0.77, 0.2597, 0.9791], ["O", 0.9516, 0.042, 0.374], ["O", 0.7374, 0.6919, 0.3966], ["N", 0.615, 0.5268, 0.1862], ["N", 0.5487, 0.629, 0.5184], ["Si", 0.8768, 0.6889, 0.3778], ["N", 0.8367, 0.578, 0.8522], ["Si", 0.404, 0.1708, 0.0881], ["O", 0.3478, 0.3646, 0.5475], ["Si", 0.108, 0.3658, 0.9944], ["N", 0.6341, 0.9769, 0.015], ["Si", 0.0971, 0.7446, 0.7416], ["Si", 0.2878, 0.1259, 0.3001], ["N", 0.8482, 0.3394, 0.885], ["O", 0.6201, 0.9382, 0.5916], ["O", 0.3555, 0.0227, 0.3771], ["N", 0.0214, 0.079, 0.1512], ["Si", 0.3714, 0.4105, 0.0311], ["Si", 0.9492, 0.9579, 0.1083], ["O", 0.9357, 0.6078, 0.472], ["O", 0.0635, 0.751, 0.6108], ["N", 0.7422, 0.1036, 0.6123], ["O", 0.7557, 0.4616, 0.4587], ["O", 0.6669, 0.3339, 0.037], ["Si", 0.9658, 0.2653, 0.8364], ["Si", 0.6566, 0.018, 0.7086], ["O", 0.2934, 0.9221, 0.9709], ["O", 0.3631, 0.2422, 0.7503], ["N", 0.0538, 0.2333, 0.9471], ["O", 0.304, 0.6484, 0.5218], ["O", 0.4971, 0.7189, 0.1816], ["N", 0.0811, 0.325, 0.1333], ["N", 0.5788, 0.1166, 0.4264], ["Si", 0.6737, 0.0391, 0.4956], ["O", 0.7364, 0.9496, 0.7998], ["O", 0.1142, 0.9173, 0.2713], ["Si", 0.103, 0.4281, 0.2328], ["Si", 0.0669, 0.0548, 0.2935], ["Si", 0.3152, 0.2511, 0.6186], ["N", 0.9369, 0.2684, 0.5564], ["O", 0.294, 0.1012, 0.1528], ["N", 0.5406, 0.0649, 0.7804], ["O", 0.9128, 0.1563, 0.7603], ["O", 0.719, 0.3474, 0.2488], ["O", 0.3734, 0.8972, 0.2029], ["Hf", 0.59, 0.2313, 0.2783], ["Si", 0.8624, 0.1792, 0.6343], ["Si", 0.4216, 0.6578, 0.4521], ["Si", 0.2341, 0.9333, 0.8471], ["O", 0.9956, 0.7829, 0.8306], ["N", 0.395, 0.2208, 0.3388], ["O", 0.7502, 0.9524, 0.4199], ["O", 0.2311, 0.739, 0.1558], ["O", 0.9162, 0.667, 0.2481], ["N", 0.7122, 0.1439, 0.9144], ["N", 0.3726, 0.5401, 0.1063], ["O", 0.5103, 0.1082, 0.1602], ["O", 0.9224, 0.8203, 0.3999], ["O", 0.1773, 0.2384, 0.6117], ["N", 0.4129, 0.3074, 0.1191], ["Si", 0.5744, 0.087, 0.9261], ["Hf", 0.0696, 0.7415, 0.2349], ["Hf", 0.6545, 0.752, 0.5343], ["Si", 0.4974, 0.5569, 0.8733], ["N", 0.2266, 0.8017, 0.7882], ["O", 0.8232, 0.4805, 0.0706], ["O", 0.214, 0.4136, 0.3123], ["O", 0.5449, 0.6269, 0.9834], ["N", 0.0772, 0.4506, 0.5475], ["N", 0.8885, 0.9609, 0.9734], ["O", 0.6039, 0.5529, 0.7839], ["Si", 0.62, 0.0139, 0.1588], ["Hf", 0.2322, 0.9192, 0.124], ["O", 0.4532, 0.4335, 0.9174], ["O", 0.5439, 0.3682, 0.3854], ["Hf", 0.3644, 0.3913, 0.3822], ["Si", 0.73, 0.6079, 0.7754], ["Si", 0.7094, 0.429, 0.135], ["Si", 0.4034, 0.1211, 0.8054], ["O", 0.1334, 0.5524, 0.1584], ["O", 0.3032, 0.03, 0.7771], ["O", 0.2254, 0.6415, 0.9622], ["O", 0.3863, 0.1416, 0.567]]}, "structure_after_r2scan": {"lattice_angstrom": [[11.565, 0.025, 0.078], [0.025, 11.744, 0.244], [0.078, 0.244, 11.777]], "sites_fractional": [["Si", 0.5119, 0.6039, 0.1175], ["Si", 0.8635, 0.9332, 0.3497], ["Si", 0.247, 0.6144, 0.0969], ["Hf", 0.9223, 0.4306, 0.4561], ["Si", 0.7575, 0.004, 0.933], ["O", 0.7051, 0.1007, 0.2194], ["O", 0.9835, 0.4324, 0.3037], ["N", 0.4347, 0.1371, 0.9512], ["Si", 0.0723, 0.3253, 0.6137], ["O", 0.73, 0.7086, 0.661], ["O", 0.3933, 0.6329, 0.8087], ["N", 0.1569, 0.1374, 0.3428], ["Si", 0.0014, 0.2087, 0.0857], ["O", 0.0496, 0.3405, 0.7485], ["O", 0.5908, 0.9061, 0.2472], ["O", 0.8613, 0.2164, 0.0726], ["O", 0.4638, 0.7806, 0.3972], ["O", 0.2458, 0.3987, 0.9803], ["O", 0.1288, 0.672, 0.3722], ["Hf", 0.1252, 0.6209, 0.5318], ["O", 0.0983, 0.9761, 0.8673], ["Si", 0.4772, 0.8256, 0.2617], ["Hf", 0.6202, 0.5172, 0.37], ["Si", 0.4385, 0.118, 0.4412], ["O", 0.8563, 0.917, 0.2123], ["O", 0.4226, 0.5569, 0.3588], ["Si", 0.8853, 0.4768, 0.9298], ["N", 0.0486, 0.8563, 0.0691], ["O", 0.0273, 0.4708, 0.9473], ["Si", 0.0074, 0.8857, 0.929], ["O", 0.155, 0.6179, 0.757], ["Si", 0.2617, 0.6705, 0.8326], ["Si", 0.7699, 0.2617, 0.9745], ["O", 0.9476, 0.0367, 0.3735], ["O", 0.7301, 0.691, 0.3938], ["N", 0.6183, 0.5267, 0.1811], ["N", 0.5478, 0.6179, 0.521], ["Si", 0.8713, 0.6861, 0.3802], ["N", 0.8455, 0.5799, 0.8364], ["Si", 0.4042, 0.1719, 0.0885], ["O", 0.3508, 0.3623, 0.5407], ["Si", 0.1105, 0.3662, 0.9928], ["N", 0.6324, 0.9783, 0.018], ["Si", 0.0914, 0.7485, 0.7445], ["Si", 0.2901, 0.1198, 0.3034], ["N", 0.852, 0.3416, 0.8796], ["O", 0.6145, 0.9419, 0.598], ["O", 0.3628, 0.019, 0.3824], ["N", 0.0228, 0.0767, 0.1521], ["Si", 0.376, 0.4139, 0.0348], ["Si", 0.948, 0.9585, 0.1108], ["O", 0.9293, 0.6046, 0.4771], ["O", 0.0539, 0.7528, 0.6155], ["N", 0.7467, 0.1, 0.6143], ["O", 0.7536, 0.4558, 0.449], ["O", 0.668, 0.3379, 0.0317], ["Si", 0.9708, 0.2656, 0.8357], ["Si", 0.6553, 0.0167, 0.7119], ["O", 0.2908, 0.9188, 0.972], ["O", 0.3652, 0.2442, 0.7461], ["N", 0.059, 0.235, 0.9478], ["O", 0.3001, 0.6491, 0.528], ["O", 0.4987, 0.7172, 0.1874], ["N", 0.0765, 0.325, 0.1315], ["N", 0.5842, 0.1202, 0.4267], ["Si", 0.6754, 0.0391, 0.5001], ["O", 0.736, 0.9511, 0.8058], ["O", 0.1113, 0.9113, 0.2725], ["Si", 0.0998, 0.4241, 0.2291], ["Si", 0.0664, 0.0482, 0.2946], ["Si", 0.3182, 0.2486, 0.6153], ["N", 0.9397, 0.2703, 0.5598], ["O", 0.2941, 0.1008, 0.1555], ["N", 0.5404, 0.0671, 0.7849], ["O", 0.9156, 0.1569, 0.765], ["O", 0.7241, 0.341, 0.2383], ["O", 0.3708, 0.8937, 0.2096], ["Hf", 0.5914, 0.231, 0.2701], ["Si", 0.8657, 0.1777, 0.6388], ["Si", 0.4194, 0.6504, 0.4583], ["Si", 0.2321, 0.9343, 0.8484], ["O", 0.9928, 0.787, 0.8374], ["N", 0.3936, 0.2182, 0.3386], ["O", 0.7461, 0.946, 0.4265], ["O", 0.2316, 0.7371, 0.156], ["O", 0.9131, 0.6631, 0.2527], ["N", 0.7112, 0.1474, 0.9143], ["N", 0.3737, 0.5406, 0.11], ["O", 0.5106, 0.1065, 0.1595], ["O", 0.919, 0.815, 0.4], ["O", 0.1794, 0.2343, 0.6089], ["N", 0.4206, 0.3064, 0.1195], ["Si", 0.5729, 0.0899, 0.9281], ["Hf", 0.0677, 0.7371, 0.2359], ["Hf", 0.6405, 0.7529, 0.5244], ["Si", 0.4993, 0.5685, 0.8756], ["N", 0.2228, 0.8069, 0.7871], ["O", 0.8254, 0.4832, 0.0589], ["O", 0.2131, 0.4046, 0.304], ["O", 0.5422, 0.6391, 0.9832], ["N", 0.0815, 0.4514, 0.5441], ["N", 0.8877, 0.9633, 0.9772], ["O", 0.6073, 0.5655, 0.7868], ["Si", 0.6211, 0.0129, 0.1596], ["Hf", 0.2316, 0.9195, 0.1259], ["O", 0.4584, 0.4436, 0.9217], ["O", 0.5432, 0.3681, 0.3712], ["Hf", 0.3633, 0.3888, 0.3759], ["Si", 0.7351, 0.6158, 0.7653], ["Si", 0.7123, 0.4293, 0.1277], ["Si", 0.4024, 0.1235, 0.8073], ["O", 0.1299, 0.5518, 0.1576], ["O", 0.3023, 0.0338, 0.7798], ["O", 0.226, 0.6447, 0.9638], ["O", 0.389, 0.139, 0.5675]]}, "run_times": ["r²SCAN and HSE06 on the channel's crystal in our DFT code (4 atoms): 11 s on 16 vCPUs (Intel Xeon).", "melt, quench and vibrations of the glass with PET-MAD, 6 runs (115 atoms): 1,674 to 1,772 s each on 4 vCPUs (AMD EPYC).", "r²SCAN relaxation of the glass in our DFT code, 6 runs (115 atoms): 163 to 928 s each on 16 vCPUs (AMD EPYC, Intel Xeon).", "levels of the glass in our DFT code, once with HSE06 and twice with dielectric-dependent PBE0, 6 runs (115 atoms): 235 to 730 s each on 16 vCPUs (AMD EPYC, Intel Xeon).", "melt and quench of the insulator on the channel with PET-MAD, 10 runs (299 atoms): 1,340 to 2,861 s each on 16 vCPUs (AMD EPYC).", "r²SCAN relaxation of the stack in our DFT code, 10 runs (389 atoms): 364 to 1,131 s each on 16 vCPUs (AMD EPYC, Intel Xeon)."]}